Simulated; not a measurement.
{"formula": "C18F16", "space_group": "P-1", "property": "orbital make-up of the electronic states", "method": {"name": "r²SCAN+rVV10, with Löwdin's projections of the states", "program": "our DFT code", "known_error": "In our tests on 61 crystals, our DFT code and VASP agreed within 0.05 eV on a centre and 1 point on a share nine times in ten, but another choice of orbitals often changes a share by 10 to 60% of itself, and typically moves a centre by 0.1 eV, or by 0.3 for an early metal's d and 0.7 for a metal's p."}, "notes": ["Our DFT code projects the states on free atoms' orbitals, made orthogonal by Löwdin's method, and our own script averages over energy, so counts and shares are approximate.", "A shell's centre is the mean energy of the middle 80% of its filled states, over all its element's atoms, and its marks are the means around their 10% and 90% points. Its count includes its share of the bonds, so a formally empty shell has one too.", "Energies are from the valence-band top, and states are counted down to −12 eV. A shell may have gaps between its marks, so its centre is a mean and needn't be a level. Weight in a distant band can pull a mark far out, and the centre too.", "The shares of the highest filled and the lowest empty state are means over any states that are degenerate with them. Those within 0.3 eV can differ, since a flatter band nearby can outweigh that state.", "The rest of the states lies in shells that aren't named, such as most elements' outer s, or in no orbital, as between the atoms.", "The remaining notes are on the crystal's structure and ground state.", "In a crystal of molecules, the gap in r²SCAN+rVV10 was typically 35 to 45% narrower than by G₀W₀ in our tests."], "caution": "Some of these results are doubtful; see the notes after them.", "structure": {"cell": {"a": 5.386, "b": 9.289, "c": 9.191, "alpha": 67.66, "beta": 73.32, "gamma": 75.63}, "sites": [["C", "2i", 0.063, 0.2477, 0.0166], ["C", "2i", 0.0793, 0.3563, 0.2121], ["C", "2i", 0.1402, 0.7078, 0.6841], ["C", "2i", 0.155, 0.8188, 0.8813], ["C", "2i", 0.1812, 0.3347, 0.0638], ["C", "2i", 0.1649, 0.8124, 0.3814], ["C", "2i", 0.2509, 0.6843, 0.5261], ["C", "2i", 0.2539, 0.7954, 0.7338], ["C", "2i", 0.4191, 0.5594, 0.5087], ["F", "2i", 0.0975, 0.1666, 0.6004], ["F", "2i", 0.1576, 0.2308, 0.8732], ["F", "2i", 0.1944, 0.4426, 0.2532], ["F", "2i", 0.2259, 0.9509, 0.3641], ["F", "2i", 0.2694, 0.9031, 0.9243], ["F", "2i", 0.2764, 0.7808, 0.2454], ["F", "2i", 0.3881, 0.3997, 0.9644], ["F", "2i", 0.4646, 0.8583, 0.6388]], "relaxed_in": "r²SCAN+rVV10", "starting_structure": "a measured one from the Crystallography Open Database"}, "values": {"filled_shells": {"C 2p": {"electrons_per_atom": 2.3, "centre_eV": -5.73, "lower_mark_eV": -10.2, "upper_mark_eV": -0.6}, "F 2p": {"electrons_per_atom": 5.2, "centre_eV": -5.91, "lower_mark_eV": -9.4, "upper_mark_eV": -3.6}}, "shares_within_0.3_eV_of_the_valence_band_top_percent": {"C 2p": 72, "F 2p": 27, "the rest": 1}, "shares_within_0.3_eV_of_the_conduction_band_bottom_percent": {"C 2p": 91, "F 2p": 5, "the rest": 4}, "shares_of_the_highest_filled_state_percent": {"C 2p": 71, "F 2p": 28, "the rest": 2}, "shares_of_the_lowest_empty_state_percent": {"C 2p": 91, "F 2p": 5, "the rest": 4}}, "ground_state": {"method": "r²SCAN+rVV10", "program": "our DFT code", "energy_above_hull_meV_per_atom": 340, "magnetic_order": "none"}, "notes_on_the_results": {"notes": ["What a shell has below the lowest energy that is counted, as in the 2s bands of N, O and F, is left out, so its count can be short. That limit may run through a band here, so the marks and centres of C 2p may depend on it.", "The remaining notes are on the crystal's structure and ground state.", "Its volume ends 9% smaller than in the measured structure from which it began. The calculation leaves out thermal and zero-point expansion."]}, "run_times": {"this_property": ["Our DFT code, r²SCAN+rVV10 single point with density of states (34 atoms, 45 k-points, 539-point k-mesh for the density of states): 69 s on 16 vCPUs (AMD EPYC)."]}}